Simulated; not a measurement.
{"formula": "Sr2TiPd3Sb4", "space_group": "P-4m2", "property": "Bader charges", "method": {"name": "r²SCAN, with Bader's analysis of the density", "program": "our DFT code", "known_error": "In our tests on over 100 crystals, our DFT code's and VASP's mean charges of an element differed by 0.01 e in the median, and by about 0.3 e at most, in perchlorates, where our DFT code's match a calculation with all the electrons."}, "notes": ["Sites are numbered by element in the order of the structure's list, and are given only where an element's atoms differ by 0.05 e or more.", "A Bader charge is not an oxidation state: in a salt it's usually smaller, and in an alloy it also counts how the atoms share the space.", "Our own script averages the atoms' charges, and gives any maximum of the density on a bond between two like atoms of a non-metal or metalloid to those atoms.", "Electrons between the atoms, as in an electride, count as an atom's unless the density has a maximum there.", "The values leave out spin–orbit coupling.", "The remaining notes are on the crystal's structure and ground state.", "r²SCAN can give a metal moments that are too large, or that the real one lacks, and can choose the wrong order."], "caution": "The crystal's structure or ground state is in some doubt; see the notes after the results.", "structure": {"cell": {"a": 4.567, "c": 11.431}, "sites": [["Sr", "2g", 0, 0.5, 0.2577], ["Ti", "1a", 0, 0, 0], ["Pd", "1b", 0.5, 0.5, 0], ["Pd", "2g", 0, 0.5, 0.6304], ["Sb", "1c", 0.5, 0.5, 0.5], ["Sb", "1d", 0, 0, 0.5], ["Sb", "2g", 0, 0.5, 0.8663]], "relaxed_in": "r²SCAN", "starting_structure": "a calculated one from the Alexandria database"}, "values": {"mean_charges_e": {"Sr": 1.44, "Ti": 1.25, "Pd": -0.75, "Sb": -0.47}, "charges_of_unlike_sites_e": {"Sb1": -0.04, "Sb2": -0.03, "Sb3": -0.91}, "mean_basin_volumes_Å3": {"Sr": 19.7, "Ti": 13.5, "Pd": 23.4, "Sb": 28.8}}, "ground_state": {"method": "r²SCAN", "program": "our DFT code", "energy_above_hull_meV_per_atom": 27, "magnetic_order": "antiferromagnetic", "kind_of_order_is_decided_in_this_method": false}, "notes_on_the_results": {"notes": ["The remaining notes are on the crystal's structure and ground state.", "The magnetic order is undecided, since the lowest states are too close to rank with confidence."]}, "run_times": {"this_property": ["Our DFT code, r²SCAN single point with Bader charges (20 atoms, 256 k-points, spin-polarised): 2.7 min on 16 vCPUs (AMD EPYC)."]}}